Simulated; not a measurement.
{"formula": "Ag2CoCr2S6", "space_group": "C2/m", "property": "relaxed structure and formation energy", "method": {"name": "r²SCAN", "program": "dft", "known_error": "On magnetic metals in our tests, it missed measured formation enthalpies by 0.08 eV per atom and volumes by 2% on average. Its competing phases and elements may have used one too. Put on one zero, their energies agreed within 0.13 meV per atom in nine of ten, but about one magnetic run in fifty ended in another state."}, "notes": ["A learned potential took the relaxation's first steps, and DFT finished it. No distortion of lower symmetry was looked for, except any that an order of spins or orbitals brings, so the crystal may be unstable against one.", "The hull is built from a list of measured and predicted phases of these elements, in the same method. Most of those were relaxed by a learned potential and then loosely by DFT, which in a few left the potential's cell as it was.", "In our tests the cohesive energies of 22 transition metals missed by 0.4 eV per atom on average, and a compound carries its elements' errors in proportion.", "A label such as S1 counts that element's sites, in the structure's order.", "Our list of phases has no other structure of this formula, so none was compared.", "r²SCAN can give a metal moments that are too large, or that the real one lacks, and can choose the wrong order."], "caution": "Some of these results are doubtful; see the notes after them.", "values": {"formation_energy_eV_per_atom": -0.599, "energy_above_hull_meV_per_atom": 68, "cohesive_energy_eV_per_atom": 3.8, "band_gap_eV": 0.0, "states_at_fermi_level_per_eV_per_atom": 0.07, "unenhanced_sommerfeld_coefficient_mJ_per_K2_per_mol_of_atoms": 0.16, "density_g_per_cm3": 4.44, "volume_Å3_per_atom": 19.4, "magnetic_order": "ferromagnetic", "kind_of_order_is_decided_in_this_method": false, "net_moment_μB_per_formula_unit": 5.0, "dimensions_of_bonding": 3, "is_polar": false, "nearest_neighbours_Å": {"Co–S": 2.25, "Cr–S": 2.33, "Ag–S": 2.37}, "neighbours": {"Ag": "2 S at 2.37 Å (177° apart) and 1 Ag at 3.11 Å", "Co": "6 S (4 at 2.25 and 2 at 2.29 Å) [CoS₆ octahedron]", "Cr": "6 S (2 at 2.33, 2 at 2.38 and 2 at 2.42 Å) and 1 Cr at 3.03 Å [CrS₆ octahedron, angles 80 to 99°]", "S1": "1 Co at 2.29 Å and 2 Cr at 2.33 Å", "S2": "1 Co at 2.25 Å, 1 Ag at 2.37 Å and 2 Cr at 2.38 and 2.42 Å"}, "shortest_distances_of_other_pairs_Å": {"Co–Cr": 3.35, "Ag–Co": 3.96}, "lowest_mixture_of_other_formulas": [{"formula": "AgCrS2", "space_group": "R-3m", "share_of_atoms": 0.727, "formation_energy_eV_per_atom": -0.744, "structure_is_by_analogy": true}, {"formula": "CoS2", "space_group": "Pa-3", "share_of_atoms": 0.273, "formation_energy_eV_per_atom": -0.46, "structure_is_from": "the Materials Project"}], "energy_above_that_mixture_meV_per_atom": 68}, "structure": {"cell": {"a": 5.973, "b": 9.988, "c": 7.274, "beta": 100.34}, "sites": [["Ag", "4g", 0, 0.1558, 0], ["Co", "2c", 0, 0, 0.5], ["Cr", "4h", 0, 0.3483, 0.5], ["S", "4i", 0.3507, 0, 0.6891], ["S", "8j", 0.1223, 0.163, 0.3278]], "relaxed_in": "r²SCAN", "before_relaxation": {"source": "a calculated one from the Alexandria database", "space_group": "C2/m", "cell": {"a": 5.977, "b": 9.999, "c": 7.361, "beta": 101.81}, "sites": [["Ag", "4g", 0, 0.1569, 0], ["Co", "2c", 0, 0, 0.5], ["Cr", "4h", 0, 0.3507, 0.5], ["S", "4i", 0.3565, 0, 0.6875], ["S", "8j", 0.1165, 0.164, 0.3304]]}}, "notes_on_the_results": {"notes": ["The states at the Fermi level are averaged over about 0.1 eV. Its bands overlap so little that this average may be what gives it most of them, so they and the Sommerfeld coefficient are only rough.", "Through its 6 S, Co shares edges with 6 Cr. Through its 6 S, Cr shares edges with 3 Co and 3 Cr. That count leaves out Ag.", "The formation energy is relative to fcc Ag, ferromagnetic fcc Co (lower in r²SCAN than its usual form), antiferromagnetic bcc Cr and orthorhombic S₈.", "The AgCrS₂ in the mixture lies 14 meV per atom below a measured form, which is in space group R3m (COD 1534298).", "The magnetic order is undecided, since the lowest states are too close to rank with confidence.", "Any gap is under 0.05 eV, as the valence and conduction bands touch or nearly do.", "Its bands, in r²SCAN, touch or overlap only slightly, and that functional can close a real gap."]}, "run_times": {"relaxation_and_ground_state": ["The learned potential PET-OMat, first guess at the structure, which DFT may not use (11 atoms): 9 s on 4 vCPUs (Intel Xeon).", "r²SCAN single point, 2 runs (11 atoms): 13 s (180 k-points, light settings) and 15 s (45 k-points, spin-polarised) on 4 vCPUs (AMD EPYC).", "r²SCAN single point, 27 runs (spin-polarised): from 8 s (11 atoms, 180 k-points, light settings) to 76 s (44 atoms, 128 k-points) on 16 vCPUs (AMD EPYC), summing to 11 min.", "r²SCAN relaxation, 4 runs (spin-polarised): from 15 s (11 atoms, 192 k-points, 2 steps) to 1.9 min (44 atoms, 128 k-points, 6 steps) on 16 vCPUs (AMD EPYC), summing to 3.4 min.", "r²SCAN single point with band energies, 4 runs (11 atoms, 512 k-points, spin-polarised): from 25 s (bands at 10 k-points) to 52 s (bands at 295 k-points) on 16 vCPUs (AMD EPYC), summing to 2.2 min.", "Together these used 4.6 vCPU-hours."]}}